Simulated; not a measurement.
{"formula": "TlMoO2(PO4)", "space_group": "Fddd", "property": "refractive index and optical absorption", "method": {"name": "r²SCAN by independent particles, moved to HSE06's gap, without excitons, local fields, phonons or spin–orbit coupling", "program": "dft", "known_error": "In our tests on 54 crystals with direct gaps over 1.2 eV, it missed the refractive index measured below the gap by 3% on average, while Abbe numbers were about a quarter too high, and absorption near the edge was often only half the measured."}, "notes": ["If p, d or f levels of Tl form a band edge, spin–orbit coupling mixes them, which can brighten a weak or forbidden transition, though not one that parity forbids, and can shrink the spread between polarisations.", "The onsets share the error of HSE06's gap. In our tests on 25 oxides of early transition metals to which it gave 2 to 4 eV, HSE06 missed the measured gap, mostly an edge of absorption, by 0.4 eV on average, and was usually too wide.", "The remaining notes are on the crystal's structure and ground state.", "The gap in r²SCAN is typically 20 to 30% too narrow, by our tests."], "values": {"refractive_index_at_long_wavelengths": 1.98, "electronic_permittivity": 3.93, "refractive_index_at_589_nm": 2.04, "refractive_index_at_589_nm_by_polarisation": {"along a": 2.0, "along b": 2.0, "along c": 2.13}, "birefringence_at_long_wavelengths": 0.116, "birefringence_at_589_nm": 0.129, "abbe_number": 22, "onset_of_direct_absorption_at_1_per_μm_eV": 4.0, "onset_above_band_gap_eV": 0.16, "onset_of_direct_absorption_at_10_per_μm_eV": 4.46, "direct_absorption_at_589_nm_per_μm": 0, "efficiency_of_an_ideal_solar_cell_0.5_μm_thick_by_direct_absorption_percent": 0.0}, "structure": {"origin_choice": 2, "cell": {"a": 10.875, "b": 12.561, "c": 15.825}, "sites": [["Tl", "16e", 0.3295, 0.125, 0.125], ["Mo", "16f", 0.125, 0.4064, 0.125], ["P", "16g", 0.125, 0.125, 0.494], ["O", "32h", 0.0335, 0.0668, 0.4338], ["O", "32h", 0.0588, 0.0415, 0.7035], ["O", "32h", 0.0693, 0.3207, 0.1987]], "relaxed_in": "r²SCAN", "starting_structure": "a measured one from the Crystallography Open Database"}, "ground_state": {"method": "r²SCAN", "program": "dft", "energy_above_hull_meV_per_atom": 0, "magnetic_order": "none"}, "notes_on_the_results": {"notes": ["Every transition is moved up by 0.91 eV, which makes the least direct gap 3.91 eV, as in HSE06. The band gap in HSE06 is 3.84 eV, and without phonons nothing is absorbed between the two.", "The transition across r²SCAN's least direct gap, at Γ, is forbidden or nearly so: its Kane energy 2|p|²/m is under 0.01 eV. The first transition at that point whose mean Kane energy is 1 eV or more lies 1.38 eV higher.", "Some polarisation reaches 1 per μm at 3.98 eV, and at 4.11 eV all of them do, a spread of 0.13 eV. By axis, it is first reached at 3.98 eV along a, 4.11 eV along b and 4.01 eV along c.", "Up to 11 eV, the mean ε₂, smoothed by 0.1 eV, has peaks of 4.3 at 5.4 eV, 4.0 at 6.1 eV and 5.0 at 8.7 eV."]}, "run_times": {"this_property": ["HSE06 single point with band energies (36 atoms, 3×3×3 k-mesh, bands at 5 k-points): 68 s on 16 vCPUs (AMD EPYC).", "r²SCAN single point with independent-particle optics (36 atoms, 45 k-points, 269 bands, k·p interpolation between the k-points): 63 s on 16 vCPUs (AMD EPYC).", "r²SCAN single point with independent-particle optics (36 atoms, 45 k-points, 1 k-point for the optics, 78 empty bands): 18 s on 16 vCPUs (AMD EPYC).", "Together these used 40 vCPU-minutes."]}}